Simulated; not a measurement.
{"formula": "SiBr2Cl2", "space_group": "C2/c", "property": "relaxed structure and formation energy", "method": {"name": "r²SCAN+rVV10", "program": "dft", "known_error": "On crystals of molecules or chains in our tests, it missed measured formation enthalpies by 0.07 eV per atom and volumes by 3% on average. Its competing phases and elements may have used any of our builds. Put on one zero, their energies agreed within 0.13 meV per atom in nine of ten, but about one magnetic run in fifty ended in another state."}, "notes": ["The hull is built from a list of measured and predicted phases of these elements, in the same method. Most of those were relaxed by a learned potential and then loosely by DFT, which in a few left the potential's cell as it was.", "The cohesive energy is relative to free atoms, and not to free molecules.", "Our list of phases has no other structure of this formula, so none was compared.", "In a crystal of molecules, the gap in r²SCAN+rVV10 was typically 35 to 45% narrower than by G₀W₀ in our tests."], "caution": "Some of these results are doubtful; see the notes after them.", "structure": {"cell": {"a": 11.553, "b": 5.479, "c": 10.792, "beta": 117.02}, "sites": [["Si", "4e", 0, 0.2215, 0.25], ["Br", "8f", 0.1236, 0.0079, 0.9271], ["Cl", "8f", 0.1135, 0.4354, 0.1963]], "relaxed_in": "r²SCAN+rVV10", "before_relaxation": {"source": "a calculated one, made by putting other elements into a structure from the Materials Project or the Crystallography Open Database and relaxing it with the learned potential PET-OMat", "space_group": "C2/c", "cell": {"a": 13.426, "b": 6.237, "c": 12.181, "beta": 116.58}, "sites": [["Si", "4e", 0, 0.1915, 0.25], ["Br", "8f", 0.127, 0.0117, 0.8924], ["Cl", "8f", 0.0744, 0.3812, 0.1718]]}}, "values": {"formation_energy_eV_per_atom": -1.185, "energy_above_hull_meV_per_atom": 9, "cohesive_energy_eV_per_atom": 3.27, "band_gap_eV": 5.02, "gap_is_direct": false, "least_direct_gap_eV": 5.16, "density_g_per_cm3": 2.82, "volume_Å3_per_atom": 30.43, "magnetic_order": "none", "dimensions_of_bonding": 0, "is_polar": false, "nearest_neighbours_Å": {"Si–Cl": 2.03, "Si–Br": 2.19}, "neighbours": {"Si": "2 Cl at 2.03 Å and 2 Br at 2.19 Å [SiCl₂Br₂ tetrahedron]", "Br": "1 Si at 2.19 Å", "Cl": "1 Si at 2.03 Å"}, "lowest_mixture_of_other_formulas": [{"formula": "SiBr4", "space_group": "Pa-3", "share_of_atoms": 0.5, "formation_energy_eV_per_atom": -0.888, "structure_is_from": "the Materials Project"}, {"formula": "SiCl4", "space_group": "P2_1/c", "share_of_atoms": 0.5, "formation_energy_eV_per_atom": -1.5, "structure_is_from": "the Materials Project"}], "energy_above_that_mixture_meV_per_atom": 9}, "notes_on_the_results": {"notes": ["DFT reaches this structure both by itself and after a learned potential has taken the relaxation's first steps. No distortion of lower symmetry was looked for, except any that an order of spins or orbitals brings, so the crystal may be unstable against one.", "The crystal's relaxation moved far from the starting structure.", "The strongest bonds, judged by their lengths, form separate SiBr₂Cl₂ groups, and the shortest contact between those is Br–Br at 3.72 Å.", "The formation energy is relative to diamond Si, solid Br₂ and Cl₂ molecules.", "No moments survive from a start with parallel spins.", "The band gap is indirect, from the zone-boundary point k = (0.5, 0.5, −0.5) to Γ. The least direct gap lies at Γ. Here k is in the reciprocal axes of the conventional cell."]}, "run_times": {"relaxation_and_ground_state": ["r²SCAN+rVV10 single point, 2 runs (10 atoms, spin-polarised): 10 s (30 k-points) and 10 s (24 k-points) on 4 vCPUs (Intel Xeon 6975P-C).", "r²SCAN+rVV10 relaxation, 3 runs (10 atoms): from 5 s (25 k-points, 2 steps) to 25 s (30 k-points, 8 steps) on 4 vCPUs, summing to 43 s.", "r²SCAN+rVV10 relaxation (10 atoms, 128 k-points, 2 steps): 3 s on one H100 GPU.", "r²SCAN+rVV10 single point with band energies, 2 runs (10 atoms, 30 k-points): 12 s (bands at 20 k-points) and 16 s (bands at 77 k-points) on 4 vCPUs (Intel Xeon).", "Together these used 6.1 vCPU-minutes and 3 s of an H100."]}}